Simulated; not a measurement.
{"formula": "Nb2Ru5GaB2", "space_group": "P4/mbm", "property": "orbital make-up of the electronic states", "method": {"name": "r²SCAN, with Löwdin's projections of the states", "program": "our DFT code", "known_error": "In our tests on 61 crystals, our DFT code and VASP agreed within 0.05 eV on a centre and 1 point on a share nine times in ten, but another choice of orbitals often changes a share by 10 to 60% of itself, and typically moves a centre by 0.1 eV, or by 0.3 for an early metal's d and 0.7 for a metal's p."}, "notes": ["Our DFT code projects the states on free atoms' orbitals, made orthogonal by Löwdin's method, and our own script averages over energy, so counts and shares are approximate.", "A shell's centre is the mean energy of the middle 80% of its filled states, over all its element's atoms, and its marks are the means around their 10% and 90% points. Its count includes its share of the bonds, so a formally empty shell has one too.", "Energies are from the Fermi level, and states are counted down to −12 eV, or −17 for Nb 4d, Ga 4s, Ga 4p and B 2p. A shell may have gaps between its marks, so its centre is a mean and needn't be a level. Weight in a distant band can pull a mark far out, and the centre too.", "Densities of states are of both spins, and are converged to about 5%, except beside narrow peaks and in dips. Those at the Fermi level are averaged over about 0.1 eV, so beside a steep edge they take in its tail.", "The rest of the states lies in shells that aren't named, such as most elements' outer s, or in no orbital, as between the atoms. Most metals' empty p shells aren't projected on, so their neighbours' counts and shares take in part of that weight."], "structure": {"cell": {"a": 9.249, "c": 2.984}, "sites": [["Nb", "4g", 0.1762, 0.6762, 0], ["Ru", "2c", 0, 0.5, 0.5], ["Ru", "8j", 0.0695, 0.2153, 0.5], ["Ga", "2a", 0, 0, 0], ["B", "4g", 0.375, 0.875, 0]], "relaxed_in": "r²SCAN", "starting_structure": "a calculated one from the Alexandria database"}, "values": {"filled_shells": {"Nb 4d": {"electrons_per_atom": 3.9, "centre_eV": -2.84, "lower_mark_eV": -5.6, "upper_mark_eV": -0.7}, "Ru 4d": {"electrons_per_atom": 7.3, "centre_eV": -2.87, "lower_mark_eV": -5.7, "upper_mark_eV": -0.7}, "Ga 4s": {"electrons_per_atom": 1.0, "centre_eV": -7.41, "lower_mark_eV": -9.1, "upper_mark_eV": -4.3}, "Ga 4p": {"electrons_per_atom": 2.2, "centre_eV": -3.51, "lower_mark_eV": -6.8, "upper_mark_eV": -1.1}, "B 2p": {"electrons_per_atom": 2.4, "centre_eV": -4.42, "lower_mark_eV": -6.3, "upper_mark_eV": -1.6}}, "states_at_the_fermi_level_per_eV_per_atom": 0.43, "mean_states_per_eV_per_atom_in_ranges_from_the_fermi_level": {"−1.5 to 0 eV": 0.83, "−0.3 to 0 eV": 0.5, "0 to 0.3 eV": 0.36, "0 to 1.5 eV": 0.45}, "shares_at_the_fermi_level_percent": {"Ru 4d": 58, "Nb 4d": 27, "B 2p": 4, "Ga 4p": 3, "the rest": 8}, "states_at_the_fermi_level_per_eV_per_atom_of_its_element": {"Nb 4d": 0.58, "Ru 4d": 0.5, "Ga 4s": 0.008, "Ga 4p": 0.11, "B 2p": 0.075}}, "ground_state": {"method": "r²SCAN", "program": "our DFT code", "energy_above_hull_meV_per_atom": 0, "magnetic_order": "none"}, "notes_on_the_results": {"notes": ["Within 1.5 eV of the Fermi level the density of states, per eV and atom and averaged over about 0.1 eV, is highest (1.04) at −1.25 eV. Within 1.5 eV of the Fermi level it is lowest (0.16) at +0.85 eV."]}, "run_times": {"this_property": ["Our DFT code, r²SCAN single point with density of states (20 atoms, 192 k-points, 1,078-point k-mesh for the density of states): 54 s on 16 vCPUs (Intel Xeon)."]}}